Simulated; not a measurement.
{"formula": "LaPtSbO6", "space_group": "P312", "property": "elastic stiffness", "method": {"name": "r²SCAN, from the stresses under strains of about 1% with the atoms relaxed, at 0 K", "program": "dft", "known_error": "In our tests of r²SCAN on semiconductors and insulators without moments, the bulk modulus was typically 6% from the measured one (167 crystals), and the shear modulus 4%, mostly too high (57)."}, "notes": ["The constants are the independent ones, in Voigt's notation, with x along a and y in the plane of a and b.", "The first three moduli are a polycrystal's, as Hill's means of Reuss's and Voigt's bounds, and they give the sound speeds and the Debye temperature. The hydrostatic bulk modulus is a single crystal's, in the limit of zero pressure. The minimum conductivity is Cahill's estimate of what vibrations alone would carry in the same solid fully disordered, at high temperature, and isn't the crystal's.", "An elastically stable crystal can still have unstable vibrations.", "The values leave out spin–orbit coupling.", "The remaining notes are on the crystal's structure and ground state.", "In our tests on compounds of Rh, Ir, Pd, Pt or Au with oxygen or a halogen, the gap in r²SCAN was typically 30 to 50% narrower than HSE06's, which may itself be too wide."], "values": {"bulk_modulus_GPa": 150, "shear_modulus_GPa": 54.0, "young_modulus_GPa": 145, "poisson_ratio": 0.34, "elastically_stable": true, "elastic_constants_GPa": {"C11": 254, "C12": 142, "C13": 108, "C33": 171, "C44": 60.1, "C15": 17.9}, "density_g_per_cm3": 7.3, "hydrostatic_bulk_modulus_GPa": 145, "bulk_modulus_bounds_GPa": [145, 155], "shear_modulus_bounds_GPa": [51.4, 56.6], "universal_anisotropy_index": 0.58, "bulk_over_shear_modulus": 2.78, "young_moduli_along_x_y_z_GPa": [145, 145, 112], "linear_compressibilities_along_x_y_z_per_TPa": [1.42, 1.42, 4.04], "longitudinal_sound_speed_km_per_s": 5.52, "transverse_sound_speed_km_per_s": 2.72, "mean_sound_speed_km_per_s": 3.05, "debye_temperature_K": 378, "minimum_lattice_thermal_conductivity_W_per_m_K": 1.1}, "structure": {"cell": {"a": 5.274, "c": 5.214}, "sites": [["La", "1a", 0, 0, 0], ["Pt", "1d", "1/3", "2/3", 0.5], ["Sb", "1f", "2/3", "1/3", 0.5], ["O", "6l", 0.3657, 0.0026, 0.2899]], "relaxed_in": "r²SCAN", "starting_structure": "a calculated one, made by putting other elements into a structure from the Materials Project or the Crystallography Open Database and relaxing it with the learned potential PET-OMat"}, "ground_state": {"method": "r²SCAN", "program": "dft", "energy_above_hull_meV_per_atom": 0, "magnetic_order": "none"}, "run_times": {"this_property": ["r²SCAN relaxation in a fixed cell for the elastic constants, 4 runs (9 atoms, 150 k-points, 5 steps): 13 to 19 s each on 16 vCPUs (AMD EPYC), summing to 61 s.", "r²SCAN relaxation in a fixed cell for the elastic constants (9 atoms, 150 k-points, 1 step): 11 s on 4 vCPUs (AMD EPYC).", "Together these used 17 vCPU-minutes."]}}